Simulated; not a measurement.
{"formula": "MoRu3", "space_group": "Pmm2", "property": "Mössbauer parameters", "of": {"nucleus": "99Ru"}, "method": {"name": "r²SCAN", "program": "dft", "known_error": "In our tests its isomer shifts missed 11 measured ones by 0.06 mm/s on average, of a range of 1.9."}, "notes": ["The parameters are for atoms at rest. Velocities are for the γ ray of 89.4 keV. The coupling is eQVzz, for the excited level's tabulated quadrupole moment Q of +231 mb (Stone, IAEA, INDC(NDS)-0833, 2021). A site's number counts its element's sites in the structure's order.", "The isomer shift is against Ru metal, from the density at the nucleus by a straight line that is fitted to the measured shifts of 11 sites. Four of those are complex ions, which we calculated in salts of our own choice. We haven't compared this nucleus's calculated couplings with measured ones.", "Where the asymmetry is near 1, the signs and Vzz's axis say little."], "caution": "The crystal's structure or ground state is in some doubt; see the notes after the results.", "values": {"sites": {"Ru1": {"isomer_shift_mm_per_s": 0.03, "quadrupole_coupling_mm_per_s": -0.2, "Vzz_1e21_V_per_m2": -2.63, "asymmetry": 0.97, "Vzz_axis": "along b"}, "Ru2": {"isomer_shift_mm_per_s": 0.06, "quadrupole_coupling_mm_per_s": 0.06, "Vzz_1e21_V_per_m2": 0.75, "asymmetry": 0.84, "Vzz_axis": "along a (towards a neighbouring Ru)"}, "Ru3": {"isomer_shift_mm_per_s": 0.04, "quadrupole_coupling_mm_per_s": -0.25, "Vzz_1e21_V_per_m2": -3.2, "asymmetry": 0.63, "Vzz_axis": "along b"}}, "mean_isomer_shift_mm_per_s": 0.04}, "structure": {"cell": {"a": 2.746, "b": 4.328, "c": 4.708}, "sites": [["Mo", "1a", 0, 0, 0], ["Ru", "1b", 0, 0.5, 0.3373], ["Ru", "1c", 0.5, 0, 0.4903], ["Ru", "1d", 0.5, 0.5, 0.8324]], "relaxed_in": "r²SCAN", "starting_structure": "a calculated one from the Alexandria database"}, "ground_state": {"method": "r²SCAN", "program": "dft", "energy_above_hull_meV_per_atom": 36, "magnetic_order": "none"}, "notes_on_the_results": {"notes": ["By Löwdin's projections, Ru1's d orbitals hold 7.20 electrons, and dxy + dx²−y² − (dxz + dyz)/2 − dz² is −0.03, with z along the axis of Vzz; Ru2's d orbitals hold 7.22 electrons, and dxy + dx²−y² − (dxz + dyz)/2 − dz² is 0.00, with z along the axis of Vzz; Ru3's d orbitals hold 7.23 electrons, and dxy + dx²−y² − (dxz + dyz)/2 − dz² is −0.09, with z along the axis of Vzz. These counts move charge from anions to cations, so they compare only between sites with like neighbours, and to about 0.03 electron. A positive imbalance makes Vzz more positive, but uneven p orbitals, which aren't counted, often outweigh it.", "The remaining notes are on the crystal's structure and ground state.", "The crystal lies 36 meV per atom above another structure of this formula, one from the Materials Project in space group P6_3/mmc."]}, "run_times": {"this_property": ["r²SCAN single point with electric field gradients, 2 runs (4 atoms): 23 s (7,056 k-points) and 43 s (17,748 k-points) on 16 vCPUs (AMD EPYC).", "r²SCAN single point (4 atoms, 3,740 k-points): 60 s on 4 vCPUs (AMD EPYC).", "Together these used 22 vCPU-minutes."]}}